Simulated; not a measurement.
{"series": "β-hydride elimination, as the crystal changes (reaction: C₃H₇* → H* + C₃H₆(g); face: (001)-2×1; cover of the other sites: none; site: the two atoms of one dimer; other atom's group: H)", "what_changes": "the crystal", "about": "These values are gathered from the members' own records, and the series may have further members that aren't given here. A pair of members is compared in the methods that have both. The methods disagree on it if two put it in opposite orders, each by more than any stated margin, and it's otherwise too close to tell if one is within that margin. Signs are counted likewise. A percentage is null where the mean size is within the margin. Agreement between methods doesn't show that they're right.", "quantities": [{"quantity": "the reaction energy, in eV", "methods_and_checks": ["Plane-wave PAW DFT on slabs in the DFT code, with no zero-point terms. A learned potential proposed the structures, r²SCAN+rVV10 converged them, and any other method is a single point on those. Too few measurements were found to check this sort of step. Against 2 barriers to ethylene's leaving from ethyl groups on Si(001), with and without Ge, with zero-point terms added and the lowest of our mechanisms for each, r²SCAN+rVV10 was off by 0.06 eV on average (3% of their mean size), and too high in 1. On the same structures the error was 0.17 eV (9%) in HSE06-D3(BJ), 0.16 eV (8%) in rev-vdW-DF2, 0.59 eV (31%) in RPBE. Both references rest on desorption peaks with an assumed prefactor, and are uncertain by about 15%. RPBE has no dispersion term, so can put a state that dispersion binds, as it does a large adsorbed molecule, far too high. The methods' agreement is therefore also counted without it."], "members": [{"member": "Ge, at the two atoms of one dimer (Ge–C₃H₇ and Ge–H)", "r²SCAN+rVV10": 1.54, "HSE06-D3(BJ)": 1.66, "rev-vdW-DF2": 1.4, "RPBE": 0.84}, {"member": "Si, at the two atoms of one dimer (Si–C₃H₇ and Si–H)", "r²SCAN+rVV10": 1.64, "HSE06-D3(BJ)": 1.77, "rev-vdW-DF2": 1.53, "RPBE": 0.95}], "agreement": {"margin": 0.03, "all methods but RPBE": {"on_each_member's_sign": {"agree": 2, "disagree": 0}, "on_each_pair's_order": {"agree": 1, "disagree": 0}}, "all methods": {"on_each_member's_sign": {"agree": 2, "disagree": 0}, "on_each_pair's_order": {"agree": 1, "disagree": 0}}, "HSE06-D3(BJ) against r²SCAN+rVV10": {"on_each_member's_sign": {"agree": 2, "disagree": 0}, "on_each_pair's_order": {"agree": 1, "disagree": 0}, "mean_difference": 0.125, "mean_absolute_difference_as_percent_of_the_mean_size": 7.9, "mean_absolute_difference_in_changes_between_members_as_percent_of_their_mean_size": 10.0}, "rev-vdW-DF2 against r²SCAN+rVV10": {"on_each_member's_sign": {"agree": 2, "disagree": 0}, "on_each_pair's_order": {"agree": 1, "disagree": 0}, "mean_difference": -0.125, "mean_absolute_difference_as_percent_of_the_mean_size": 7.9, "mean_absolute_difference_in_changes_between_members_as_percent_of_their_mean_size": 30.0}, "RPBE against r²SCAN+rVV10": {"on_each_member's_sign": {"agree": 2, "disagree": 0}, "on_each_pair's_order": {"agree": 1, "disagree": 0}, "mean_difference": -0.695, "mean_absolute_difference_as_percent_of_the_mean_size": 43.7, "mean_absolute_difference_in_changes_between_members_as_percent_of_their_mean_size": 10.0}}}]}